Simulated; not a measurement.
{"reaction": "[Co(C₂H₃O₂)(H₂O)₅]⁺ + C₂H₃O₂⁻ ⇌ [Co(C₂H₃O₂)₂(H₂O)₄] + H₂O", "what": "Binding of C₂H₃O₂⁻, to give Co(II) with 2 × acetate, at a net charge of 0", "ligand": {"name": "acetate", "as_a_neutral_molecule": "C₂H₄O₂", "SMILES_without_its_movable_protons,_and_with_its_donors_numbered": "[O-:1]C(C)=[O:2]"}, "about": "An equilibrium in water at 25 °C and infinite dilution, of the sort that decides what wet etches, cleans and polishes dissolve and keep in solution. A complex here has one central atom, and is given in its lowest form found, with whatever number of bound waters that has. Ions and ligands are crossed to fill series, so many of these species would really precipitate, polymerise or react further, or form too slowly to be seen, and none of that is considered.", "series": ["Binding of C₂H₃O₂⁻, to give M(II) with 2 × acetate, at a net charge of 0", "Binding of L, with a charge of −1, to give Co(II) with 2 × L, at a net charge of 0", "Binding of C₂H₃O₂⁻, to give Co(II) with n × acetate, at a net charge of +2 − n"], "method": {"solvent": "There are two models of the water, both inside a continuum. The fuller one gives each solute 12 explicit outer waters, beyond any that are bound to its centre. The other has no outer waters. The continuum has no hydrogen bonds, and hydrates small or highly charged ions too weakly, so without outer waters a reaction that neutralises charge is often too favourable by many powers of ten.", "structures": "The learned potential OrbMol-v2, with a cheap continuum and corrections from DFT, searched the number of bound waters, the donors, the protons' places, the shape and the conformation. The lowest forms were then relaxed in B3LYP-D4 by PySCF, in C-PCM water with SMD's radii, with def2-SVP on H to F, def2-TZVP on heavier atoms (less the main groups' f functions), and diffuse functions on N, chalcogens and halogens. They were ranked by their free energy in ωB97M-V, the main method, less 8 kJ/mol for each bound water, which is our estimate of its gain from outer waters. The lowest was given outer waters, as were any close second and any likely form with one or two more bound waters, which may last only among outer ones. The lowest of those was then taken, by that method and the potential's vibrations, or by DFT's own where those were in doubt. It's used in every method. The model with no outer waters uses the form from which that cluster was begun, which needn't be its own lowest. Except under its clusters, a species is described below as it is with no outer waters.", "outer_waters": "The learned potential searched about 250 arrangements of the outer waters on that form, and B3LYP-D4 relaxed the whole of the likeliest cluster in which the solute keeps its protons and ligands. Its vibrations are from one-sided differences of DFT's forces, less the potential's estimate of their anharmonic error. A solute X has the chemical potential of X(H₂O)₁₂, less that of (H₂O)₁₂ at a twelfth of the liquid's concentration. One minimum so stands for the liquid's many arrangements. Bound waters may come off as it relaxes, which leaves more than 12 outer ones, and those further ones are subtracted at water's own chemical potential. The solute's conformation isn't searched again among the waters, so it may keep an inner hydrogen bond that they would really open. A free ligand, or an ion with only water's ligands, usually has the mean of two or three independent searches. Any CCSD(T) value with outer waters is ωB97M-V's, plus what CCSD(T) changes in the reaction without them, in which each proton is for this counted as H₃O⁺ less H₂O. There is none if a species has another form among the waters.", "free_energies": "All methods share the terms for nuclear motion: a rigid rotor with B3LYP-D4's unscaled harmonic vibrations, from differences of its forces, with Grimme's free-rotor entropy for modes under about 100 cm⁻¹. Small imaginary wavenumbers, which waters' nearly free turns often give, count as real. The terms include the spin's multiplicity and the symmetry number, which for a complex and its clusters is that of its donors on the nearest ideal polyhedron, halved if it's chiral and its ligand isn't. A linear complex has the whole molecule's, if that is larger. Other forms, conformers and orbital degeneracy aren't counted. Solutes are at 1 mol/L, and water is the pure liquid.", "energies": "Final energies are single points by PySCF, in the def2-TZVPD basis with density fitting, in SMD's continuum of water at 25 °C, with SMD18's radii for Br and I and at least 2 Å for each metal. Elements past Kr have def2's scalar-relativistic core potentials, and there is no other relativity, no spin–orbit coupling and no counterpoise correction. The second continuum is C-PCM, with 1.2 times the van der Waals radii (1.32 Å for H, and at least 2.4 Å for metals) and no surface tensions. The values in a vacuum are on the same structures. There most ions with two or more negative charges don't bind their last electrons, which only the basis holds in. Open shells are unrestricted. Several fillings of the centre's open shell were tried where its levels lie close.", "water": "With outer waters, a water molecule's chemical potential is the step from (H₂O)₁₂ to (H₂O)₁₃, by the means of about 16 searches of each. Without them, it's that of one molecule in the continuum, at 55.34 mol/L.", "properties": "Charges, spins and Wiberg's bond orders are of ωB97M-V's orbitals in SMD, in intrinsic atomic orbitals that are built on the free atoms' Hartree–Fock orbitals. The frontier levels are that calculation's too, where the lowest empty one is often a diffuse state, and the dipole is about the centre of mass.", "tests": "Of 464 species that were searched again with twice the starts, 13 came out over 14 kJ/mol lower with outer waters, which is 2.5 powers of ten in a constant, and 13 as much higher. The largest fall was 25 kJ/mol. Of 925 searches of outer waters on ions that had several, 1 ended over 25 kJ/mol above their middle one, or the lower of two. Such a stray is left out, but wouldn't be noticed in a complex with a ligand, which nearly always has only one. In 189 reactions with no outer waters, ωB97M-V/def2-QZVPPD was 2.9 kJ/mol from the main method on average (4.2% of their free energies' mean size). In 189 reactions with no outer waters, ωB97M-V by Psi4 was 0.9 kJ/mol from the main method on average (1.3% of their free energies' mean size).", "runs": "The runs below include those on rival forms, whose warnings needn't apply to the forms that are used."}, "results": [{"model": "with 12 outer waters", "equation": "[Co(C₂H₃O₂)(H₂O)₅]⁺ + C₂H₃O₂⁻ ⇌ [Co(C₂H₃O₂)₂(H₂O)₄] + H₂O", "known_error": "Against 553 binding constants that were measured, or follow from measured constants, ωB97M-V's values with 12 outer waters were 2.5 powers of ten off on average (50% of their mean size), with a mean error of +1.8. The other methods' average misses were: PBE0-D3(BJ) 3.3, r²SCAN-D4 2.9, CCSD(T) 2.5 (on 131). Between like-charged cases that differ only in the ion or the ligand, the 2741 changes were off by 67% of their measured mean size, and 92% of the 1754 of a power of ten or more had the right sign. Within one oxidation state, the 2708 changes were off by 67% of their measured mean size, and 92% of the 1736 of a power of ten or more had the right sign. The check of ωB97M-V, whose marks were 2 powers of ten, 50% and 85%, was missed. For the 270 with a ligand that we class, like this one, as binding by one donor, the mean error was +0.3, with a standard deviation of 1.9. For the 47 with this case's charges, the mean error was +0.0, with a standard deviation of 2.1. For the 52 with this ion, the mean error was +2.8, with a standard deviation of 2.4. For the 17 with this ligand, the mean error was +0.6, with a standard deviation of 1.3.", "scatter": "Independent searches of one solute's outer waters scatter by about 6 kJ/mol, which here is a standard deviation of about 1.5 in the value.", "log₁₀ K of binding": {"ωB97M-V": 2.1, "PBE0-D3(BJ)": 2.5, "r²SCAN-D4": 2.3}, "agreement": "The 3 methods agree in sign, and span 0.4, or 19% of ωB97M-V's value. They share the structures and the model of the water, whose errors aren't in that spread."}, {"model": "with no outer waters", "equation": "[Co(C₂H₃O₂)(H₂O)₅]⁺ + C₂H₃O₂⁻ ⇌ [Co(C₂H₃O₂)₂(H₂O)₄] + H₂O", "known_error": "Against 553 binding constants that were measured, or follow from measured constants, ωB97M-V's values with no outer waters were 9.3 powers of ten off on average (185% of their mean size), with a mean error of +9.3. The other methods' average misses were: PBE0-D3(BJ) 10.0, r²SCAN-D4 10.1, LC-ωPBE-D3(BJ) 10.4, CCSD(T) 9.1 (on 188). Between like-charged cases that differ only in the ion or the ligand, the 2741 changes were off by 121% of their measured mean size, and 93% of the 1754 of a power of ten or more had the right sign. Within one oxidation state, the 2708 changes were off by 120% of their measured mean size, and 93% of the 1736 of a power of ten or more had the right sign. The check of ωB97M-V, whose marks were 2 powers of ten, 50% and 85%, was missed. For the 270 with a ligand that we class, like this one, as binding by one donor, the mean error was +6.9, with a standard deviation of 5.1. For the 47 with this case's charges, the mean error was +7.4, with a standard deviation of 4.2. For the 52 with this ion, the mean error was +7.8, with a standard deviation of 5.1. For the 17 with this ligand, the mean error was +5.8, with a standard deviation of 2.4.", "log₁₀ K of binding": {"ωB97M-V": 5.0, "PBE0-D3(BJ)": 4.9, "r²SCAN-D4": 5.9, "LC-ωPBE-D3(BJ)": 4.6}, "agreement": "The 4 methods agree in sign, and span 1.3, or 26% of ωB97M-V's value. They share the structures and the model of the water, whose errors aren't in that spread.", "in_another_continuum": {"ωB97M-V in C-PCM": 9.0}}], "free_energy's_parts_kJ_per_mol": {"ωB97M-V energy in a vacuum": -584.3, "ωB97M-V SMD solvation": 526.3, "B3LYP-D4 nuclear motion, with spin and symmetry": 29.6, "total with no outer waters": -28.4, "ωB97M-V change to the model with outer waters": 16.7, "total with 12 outer waters": -11.8}, "species": [{"species": "[Co(C₂H₃O₂)(H₂O)₅]⁺", "spin": "quartet", "spins_tried": ["quartet"], "ωB97M-V_⟨S²⟩": 3.754, "coordination_number": 6, "shape": "octahedral", "opposite_each_other": ["H₂O and H₂O", "H₂O and H₂O", "H₂O and carboxyl O of C₂H₃O₂"], "bonds_to_the_centre": [{"donor": "carboxyl O of C₂H₃O₂", "B3LYP-D4_lengths_Å": [2.058], "ωB97M-V_bond_orders": [0.21]}, {"donor": "H₂O", "B3LYP-D4_lengths_Å": [2.112, 2.135, 2.14, 2.144, 2.15], "ωB97M-V_bond_orders": [0.17, 0.15, 0.15, 0.15, 0.15]}], "ωB97M-V_charges_e": {"Co": 1.42, "C₂H₃O₂": -0.75, "H₂O, on average": 0.07}, "ωB97M-V_spin_on_the_centre": 2.8, "most_positive_proton": {"on": "O", "ωB97M-V_charge_e": 0.433, "B3LYP-D4_bond_length_Å": 0.971}, "ωB97M-V_levels_eV": {"highest filled": -10.037, "lowest empty": 0.465}, "ωB97M-V_dipole_D": 15.59, "ωB97M-V_SMD_solvation_energy_kJ_per_mol": -367.7, "B3LYP-D4_zero_point_energy_kJ_per_mol": 453.3, "symmetry_number": 4, "searched": {"relaxations by the learned potential": 704, "constitutions ranked by DFT": 52, "forms that DFT began to relax": 22}, "other_forms": [{"form": "[Co(C₂H₃O₂)(H₂O)₄]⁺", "spin": "quartet", "shape": "octahedral", "donors": {"carboxyl O of C₂H₃O₂": 2, "H₂O": 4}, "free_energy_above_it_with_no_outer_waters_kJ_per_mol": {"ωB97M-V": -0.3, "PBE0-D3(BJ)": 1.8, "r²SCAN-D4": 2.9, "LC-ωPBE-D3(BJ)": -2.8}}, {"form": "[Co(C₂H₃O₂)(H₂O)₃]⁺", "spin": "quartet", "shape": "trigonal bipyramidal", "donors": {"carboxyl O of C₂H₃O₂": 2, "H₂O": 3}, "free_energy_above_it_with_no_outer_waters_kJ_per_mol": {"ωB97M-V": 16.7, "PBE0-D3(BJ)": 13.2, "r²SCAN-D4": 19.4, "LC-ωPBE-D3(BJ)": 7.4}}], "its_clusters_with_outer_waters": [{"hydrogen_bonds_given_to_the_outer_waters": 9, "hydrogen_bonds_taken_from_them": 4, "ωB97M-V_charge_on_them_e": 0.32, "B3LYP-D4_bonds_to_the_centre_Å": {"carboxyl O of C₂H₃O₂": [2.095], "H₂O": [2.083, 2.129, 2.134, 2.157, 2.203]}, "ωB97M-V_chemical_potential_less_that_with_no_outer_waters_kJ_per_mol": -12.1}]}, {"species": "C₂H₃O₂⁻", "spin": "singlet", "ωB97M-V_most_negative_donor's_charge_e": -0.8, "ωB97M-V_levels_eV": {"highest filled": -9.431, "lowest empty": 1.207}, "ωB97M-V_dipole_D": 5.56, "ωB97M-V_SMD_solvation_energy_kJ_per_mol": -301.2, "B3LYP-D4_zero_point_energy_kJ_per_mol": 126.5, "symmetry_number": 1, "searched": {"relaxations by the learned potential": 132, "constitutions ranked by DFT": 1, "forms that DFT began to relax": 1}, "its_clusters_with_outer_waters": [{"hydrogen_bonds_given_to_the_outer_waters": 0, "hydrogen_bonds_taken_from_them": 5, "ωB97M-V_charge_on_them_e": -0.38, "ωB97M-V_chemical_potential_less_that_with_no_outer_waters_kJ_per_mol": -10.3}, {"hydrogen_bonds_given_to_the_outer_waters": 0, "hydrogen_bonds_taken_from_them": 6, "ωB97M-V_charge_on_them_e": -0.39, "ωB97M-V_chemical_potential_less_that_with_no_outer_waters_kJ_per_mol": -15.6}, {"hydrogen_bonds_given_to_the_outer_waters": 0, "hydrogen_bonds_taken_from_them": 5, "ωB97M-V_charge_on_them_e": -0.39, "ωB97M-V_chemical_potential_less_that_with_no_outer_waters_kJ_per_mol": -14.6}]}, {"species": "[Co(C₂H₃O₂)₂(H₂O)₄]", "spin": "quartet", "spins_tried": ["quartet"], "ωB97M-V_⟨S²⟩": 3.755, "coordination_number": 6, "shape": "octahedral", "opposite_each_other": ["H₂O and H₂O", "H₂O and H₂O", "carboxyl O of C₂H₃O₂ and carboxyl O of C₂H₃O₂"], "bonds_to_the_centre": [{"donor": "carboxyl O of C₂H₃O₂", "B3LYP-D4_lengths_Å": [2.061, 2.082], "ωB97M-V_bond_orders": [0.2, 0.19]}, {"donor": "H₂O", "B3LYP-D4_lengths_Å": [2.135, 2.161, 2.175, 2.178], "ωB97M-V_bond_orders": [0.16, 0.14, 0.14, 0.14]}], "ωB97M-V_charges_e": {"Co": 1.41, "C₂H₃O₂, on average": -0.76, "H₂O, on average": 0.03}, "ωB97M-V_spin_on_the_centre": 2.79, "most_positive_proton": {"on": "O", "ωB97M-V_charge_e": 0.43, "B3LYP-D4_bond_length_Å": 0.971}, "ωB97M-V_levels_eV": {"highest filled": -9.602, "lowest empty": 0.659}, "ωB97M-V_dipole_D": 4.06, "ωB97M-V_SMD_solvation_energy_kJ_per_mol": -111.7, "B3LYP-D4_zero_point_energy_kJ_per_mol": 525.3, "symmetry_number": 8, "searched": {"relaxations by the learned potential": 220, "constitutions ranked by DFT": 25, "forms that DFT began to relax": 9}, "other_forms": [{"form": "[Co(C₂H₃O₂)₂(H₂O)₃]", "spin": "quartet", "shape": "octahedral", "donors": {"carboxyl O of C₂H₃O₂": 3, "H₂O": 3}, "free_energy_above_it_with_no_outer_waters_kJ_per_mol": {"ωB97M-V": -5.1, "PBE0-D3(BJ)": -5.7, "r²SCAN-D4": -3.7, "LC-ωPBE-D3(BJ)": -10.0}}, {"form": "[Co(C₂H₃O₂)₂(H₂O)₂]", "spin": "quartet", "shape": "octahedral", "donors": {"carboxyl O of C₂H₃O₂": 4, "H₂O": 2}, "free_energy_above_it_with_no_outer_waters_kJ_per_mol": {"ωB97M-V": -8.0, "PBE0-D3(BJ)": -6.6, "r²SCAN-D4": -2.4, "LC-ωPBE-D3(BJ)": -15.5}}], "B3LYP-D4_harmonic_wavenumbers_cm⁻¹": "7 24 38 40 53 58 81 88 104 119 131 136 142 154 165 185 194 203 228 244 282 290 302 317 348 374 394 447 500 513 515 524 550 597 611 626 665 670 709 840 921 956 1003 1021 1024 1046 1047 1342 1344 1400 1404 1420 1427 1450 1460 1530 1545 1578 1584 1602 1606 2998 3041 3043 3124 3125 3160 3161 3472 3529 3753 3800 3801 3803 3830", "B3LYP-D4_atoms_Å": "Co 0.000 0.000 0.000; O -0.426 0.121 2.034; C -1.328 -0.563 2.625; C -1.482 -0.360 4.115; O -2.058 -1.405 2.029; H -2.475 -0.678 4.460; H -1.298 0.688 4.389; H -0.723 -0.977 4.625; O 0.515 -0.241 -1.981; C 0.920 0.624 -2.829; C 1.386 0.092 -4.166; O 0.939 1.864 -2.608; H 1.750 0.896 -4.817; H 0.550 -0.431 -4.658; H 2.184 -0.650 -4.008; O -0.043 -2.163 0.252; O 2.090 0.092 0.540; O -2.114 -0.210 -0.465; O -0.072 2.122 -0.222; H -0.282 -2.637 -0.560; H 2.231 0.217 1.493; H -2.422 -0.653 0.359; H 0.521 2.592 0.384; H -0.816 -2.261 0.852; H -2.594 0.631 -0.514; H 2.583 0.812 0.113; H 0.340 2.194 -1.139", "forms_compared_with_outer_waters": {"about": "Each is from its own search, and as DFT left it. Their free energies are by ωB97M-V and the learned potential's vibrations, and are unsure by about 10 kJ/mol. ", "forms": [{"form": "[Co(C₂H₃O₂)₂(H₂O)₄]", "spin": "quartet", "shape": "octahedral", "donors": {"carboxyl O of C₂H₃O₂": 2, "H₂O": 4}, "free_energy_kJ_per_mol": 0}, {"form": "[Co(C₂H₃O₂)₂(H₂O)₃]", "spin": "quartet", "shape": "octahedral", "donors": {"carboxyl O of C₂H₃O₂": 3, "H₂O": 3}, "free_energy_kJ_per_mol": 5}]}, "its_clusters_with_outer_waters": [{"hydrogen_bonds_given_to_the_outer_waters": 6, "hydrogen_bonds_taken_from_them": 8, "ωB97M-V_charge_on_them_e": -0.04, "B3LYP-D4_bonds_to_the_centre_Å": {"carboxyl O of C₂H₃O₂": [2.122, 2.131], "H₂O": [2.108, 2.143, 2.153, 2.16]}, "ωB97M-V_chemical_potential_less_that_with_no_outer_waters_kJ_per_mol": -18.0}], "the_first_cluster's_B3LYP-D4_atoms_Å": "Co 0.000 0.000 0.000; O -0.798 0.062 1.965; C -1.825 -0.535 2.438; C -2.078 -0.378 3.919; O -2.597 -1.242 1.738; H -3.021 -0.850 4.220; H -2.091 0.690 4.183; H -1.244 -0.840 4.472; O 0.758 -0.008 -1.992; C 0.943 0.946 -2.812; C 1.509 0.615 -4.171; O 0.711 2.158 -2.525; H 1.215 1.369 -4.913; H 1.199 -0.387 -4.496; H 2.608 0.622 -4.090; O 0.536 -2.014 0.313; O 1.924 0.576 0.748; O -1.917 -0.653 -0.751; O -0.551 2.068 -0.227; H 0.458 -2.626 -0.455; H 1.863 0.809 1.703; H -2.296 -0.993 0.110; H -0.115 2.659 0.439; H 0.071 -2.486 1.048; H -2.461 0.143 -0.973; H 2.235 1.406 0.295; H -0.103 2.266 -1.097; O -0.866 -3.577 2.072; H -0.889 -4.293 1.391; H -1.699 -3.083 1.966; O 0.425 -3.756 -1.864; H -0.293 -3.273 -2.343; H 1.270 -3.312 -2.120; O 0.910 3.631 1.505; H 1.031 2.973 2.224; H 1.702 3.525 0.945; O 1.094 1.436 3.217; H 1.294 1.201 4.135; H 0.295 0.909 2.947; O -1.617 -2.285 -2.940; H -1.797 -1.715 -2.154; H -2.430 -2.792 -3.080; O 1.624 4.218 -4.098; H 1.480 5.011 -3.560; H 1.279 3.476 -3.546; O 2.777 2.768 -0.590; H 2.129 2.735 -1.319; H 3.591 2.339 -0.953; O -0.697 -5.421 0.028; H -0.115 -6.171 0.223; H -0.215 -4.888 -0.648; O 2.546 -2.099 -2.383; H 1.888 -1.369 -2.326; H 3.133 -1.911 -1.619; O 3.967 -0.999 -0.223; H 3.234 -0.538 0.252; H 4.495 -1.435 0.463; O -3.162 1.769 -0.998; H -3.283 2.157 -1.878; H -2.283 2.093 -0.690; O 4.878 1.275 -1.531; H 5.766 1.524 -1.231; H 4.674 0.432 -1.061"}], "run_times": ["a search by a learned potential (OrbMol-v2, with a cheap continuum), with single points by B3LYP-D4 in C-PCM water in PySCF, 4 runs (3 to 23 atoms): 18 to 766 s each on 8 vCPUs (AMD EPYC, Intel Xeon).", "relaxation of the likeliest forms by B3LYP-D4 in C-PCM water, in PySCF, 3 runs (20 to 23 atoms): 1,097 to 2,565 s each on 8 vCPUs (AMD EPYC, Intel Xeon).", "a search by a learned potential (OrbMol-v2, with a cheap continuum), with single points and forces by B3LYP-D4 in C-PCM water in PySCF, 2 runs (23 atoms): 574 to 620 s each on 8 vCPUs (Intel Xeon).", "relaxation of the likeliest forms by B3LYP-D4 in C-PCM water, in PySCF, 2 runs (3 to 7 atoms): 17 to 29 s each on 4 vCPUs (AMD EPYC).", "vibrations by B3LYP-D4 in C-PCM water, in PySCF, 2 runs (3 to 7 atoms): 5 to 31 s each on 4 vCPUs (AMD EPYC).", "def2-TZVPD single points in PySCF, in four functionals in SMD water, and in ωB97M-V also in C-PCM and a vacuum, 11 runs (3 to 24 atoms): 11 to 1,121 s each on 4 vCPUs (AMD EPYC).", "vibrations by B3LYP-D4 in C-PCM water, in PySCF, 6 runs (17 to 27 atoms): 258 to 1,187 s each on 16 vCPUs (AMD EPYC, Intel Xeon).", "a search of outer waters by a learned potential (OrbMol-v2, with a cheap continuum), 6 runs (43 to 63 atoms): 577 to 1,276 s each on 32 vCPUs (AMD EPYC, Intel Xeon).", "relaxation with outer waters by B3LYP-D4 in C-PCM water, in PySCF, 3 runs (59 to 63 atoms): 1,647 to 1,757 s each on 32 vCPUs (AMD EPYC, Intel Xeon).", "vibrations with outer waters by B3LYP-D4 in C-PCM water, in PySCF, 12 runs (43 to 63 atoms): 1,061 to 3,311 s each on 32 vCPUs (AMD EPYC, Intel Xeon).", "def2-TZVPD single points in PySCF, in three functionals in SMD water, 3 runs (59 to 63 atoms): 1,177 to 1,443 s each on 32 vCPUs (AMD EPYC).", "relaxation with outer waters by B3LYP-D4 in C-PCM water, in PySCF, 3 runs (43 atoms): 378 to 845 s each on 16 vCPUs (AMD EPYC).", "def2-TZVPD single points in PySCF, in three functionals in SMD water, 3 runs (43 atoms): 897 to 1,159 s each on 8 vCPUs (AMD EPYC).", "a search by a learned potential (OrbMol-v2, with a cheap continuum), with single points and forces by B3LYP-D4 in C-PCM water in PySCF (27 atoms): 868 s on 16 vCPUs (AMD EPYC).", "relaxation of the likeliest forms by B3LYP-D4 in C-PCM water, in PySCF (27 atoms): 2,260 s on 16 vCPUs (AMD EPYC).", "def2-TZVPD single points in PySCF, in four functionals in SMD water, and in ωB97M-V also in C-PCM and a vacuum, 2 runs (27 atoms): 1,054 to 1,092 s each on 8 vCPUs (AMD EPYC)."]}